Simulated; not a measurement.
{"formula": "CaCuF6", "space_group": "R-3m", "property": "relaxed structure and formation energy", "method": {"name": "r²SCAN", "program": "dft", "known_error": "On oxides and halides in our tests, it missed measured formation enthalpies by 0.07 eV per atom and volumes by 1% on average. Its competing phases and elements may have used any of our builds. Put on one zero, their energies agreed within 0.13 meV per atom in nine of ten, but about one magnetic run in fifty ended in another state."}, "notes": ["A learned potential took the relaxation's first steps, and DFT finished it. No distortion of lower symmetry was looked for, except any that an order of spins or orbitals brings, so the crystal may be unstable against one.", "The hull is built from a list of measured and predicted phases of these elements, in the same method. Most of those were relaxed by a learned potential and then loosely by DFT, which in a few left the potential's cell as it was.", "In our tests the cohesive energies of 22 transition metals missed by 0.4 eV per atom on average, and a compound carries its elements' errors in proportion.", "The states at the Fermi level are averaged over about 0.1 eV.", "The formation energy is relative to fcc Ca, fcc Cu and F₂ molecules.", "Without a U, r²SCAN can turn an insulating oxide or halide with moments into a metal.", "r²SCAN can give a metal moments that are too large, or that the real one lacks, and can choose the wrong order."], "caution": "Some of these results are doubtful; see the notes after them.", "structure": {"cell": {"a": 7.038, "c": 6.371}, "sites": [["Ca", "3a", 0, 0, 0], ["Cu", "3b", 0, 0, 0.5], ["F", "18h", 0.117, 0.883, 0.677]], "relaxed_in": "r²SCAN", "before_relaxation": {"source": "a calculated one from the Alexandria database", "space_group": "R-3m", "cell": {"a": 7.22, "c": 6.423}, "sites": [["Ca", "3a", 0, 0, 0], ["Cu", "3b", 0, 0, 0.5], ["F", "18h", 0.1159, 0.8841, 0.6808]]}}, "values": {"formation_energy_eV_per_atom": -2.361, "energy_above_hull_meV_per_atom": 68, "cohesive_energy_eV_per_atom": 3.77, "band_gap_eV": 0.0, "states_at_fermi_level_per_eV_per_atom": 0.22, "unenhanced_sommerfeld_coefficient_mJ_per_K2_per_mol_of_atoms": 0.52, "density_g_per_cm3": 3.97, "volume_Å3_per_atom": 11.39, "magnetic_order": "ferromagnetic", "kind_of_order_is_decided_in_this_method": false, "net_moment_μB_per_formula_unit": 1.0, "dimensions_of_bonding": 3, "is_polar": false, "nearest_neighbours_Å": {"Cu–F": 1.82, "Ca–F": 2.5}, "neighbours": {"Ca": "12 F (6 at 2.50 and 6 at 2.64 Å)", "Cu": "6 F at 1.82 Å [CuF₆ octahedron, angles 86 to 94°]", "F": "1 Cu at 1.82 Å and 2 Ca at 2.50 and 2.64 Å"}, "shortest_distances_of_other_pairs_Å": {"Ca–Cu": 3.19}, "lowest_mixture_of_other_formulas": [{"formula": "CuF3", "space_group": "R-3c", "share_of_atoms": 0.5, "formation_energy_eV_per_atom": -1.662, "structure_is_from": "our own calculations"}, {"formula": "CaF2", "space_group": "Fm-3m", "share_of_atoms": 0.375, "formation_energy_eV_per_atom": -4.245, "structure_is_from": "the Materials Project"}, {"formula": "F2", "space_group": "C2/c", "share_of_atoms": 0.125, "formation_energy_eV_per_atom": -0.048, "structure_is_from": "the Materials Project"}], "energy_above_that_mixture_meV_per_atom": 68}, "notes_on_the_results": {"notes": ["Through its 12 F, Ca shares faces with 2 Cu, edges with 6 Ca, and corners with 6 Cu. Through its 6 F, Cu shares faces with 2 Ca, and corners with 6 Ca.", "Another structure of this formula, one from Alexandria in space group P-1, lies 8 meV per atom below the crystal. That structure has a formation energy of −2.368 eV per atom and 12.6 Å³ per atom, and is listed with 8 atoms in its primitive cell. On its own mesh of k-points, that structure's gap is 0.4 eV in r²SCAN (a full calculation may find another magnetic order, and a gap that differs by about 1 eV).", "The magnetic order is undecided, since the lowest states are too close to rank with confidence.", "The Cu ions lie on a symmetry axis and, by a rough count from the net moment, may have their d level partly filled, and no run started from a Jahn–Teller distortion that alternates from ion to ion. So r²SCAN could have missed a gap that needs such a distortion, or an order of the orbitals or charges.", "Its electrons could fill whole bands, but these overlap the next by at least 1.01 eV."]}, "run_times": {"relaxation_and_ground_state": ["The learned potential PET-MAD, first guess at the structure, which DFT may not use (8 atoms): 10 s on 4 vCPUs (AMD EPYC).", "r²SCAN single point, 7 runs: from 8 s (8 atoms, 100 k-points, spin-polarised) to 14 s (8 atoms, 448 k-points, spin-polarised, light settings) on 4 vCPUs (AMD EPYC), summing to 73 s.", "r²SCAN single point, 6 runs (spin-polarised): from 9 s (16 atoms, 216 k-points, light settings) to 23 s (32 atoms, 112 k-points, light settings) on 16 vCPUs (AMD EPYC), summing to 71 s.", "r²SCAN relaxation (8 atoms, 8×8×8 k-mesh, spin-polarised, 6 steps): 11 s on 16 vCPUs (AMD EPYC).", "r²SCAN single point with band energies, 2 runs (8 atoms, 1,152 k-points, spin-polarised): 9 s (bands at 6 k-points) and 21 s (bands at 288 k-points) on 16 vCPUs (AMD EPYC).", "Together these used 35 vCPU-minutes."]}}